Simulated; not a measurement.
{"formula": "CdZnCo2F8", "space_group": "Cmmm", "property": "lattice thermal conductivity", "of": {"temperature_K": 300}, "method": {"name": "the phonons' Boltzmann equation with three-phonon, four-phonon and isotope scattering but none by spins, and wave-like tunnelling between branches, on forces from r²SCAN+U", "program": "The DFT code, phono3py 4.13 and FourPhonon 1.3, with our own scripts for the force constants", "known_error": "In our test of r²SCAN near 300 K on 7 crystals with such strongly damped phonons, it was typically a factor of 1.4 from the measured value, and mostly too low. None of those was a metal or a magnet, or held hydrogen."}, "notes": ["Cd and Zn are ordered here on sites with like surroundings, over which a real sample may mix them at random. The conductivity is the ordered model's. Scattering by disorder is left out, so the disordered alloy's may be several times lower, above all where it mixes unlike masses.", "The conductivity is a mean over directions, for the perfect lattice as it is at 0 K, whether or not that survives to this temperature.", "The force constants were fitted to the forces in 58 randomly displaced supercells, with Born charges found by perturbation theory with PBEsol+U, on the crystal as relaxed in that, with a U of 3.32 eV on Co.", "The strongest bonds set the cubic forces' share, which says little of a loosely held atom.", "The carriers' medians are weighted by the heat that each mode carries, and that of the free path needn't be the product of the other two. These medians follow whichever modes still carry the heat, so more scattering can raise them.", "Branches are counted from the lowest at each wavevector.", "The phonons' mesh has 686 wavevectors, and a listed mode's share of the heat is that of all its equivalent wavevectors together. The modes nearest Γ also stand for the longer waves that the mesh misses, so their shares, and those of the lowest frequencies, depend on the mesh. The four-phonon rates are sampled at random, so the lifetime and share of a mode that is scattered mostly that way can be far off.", "Tunnelling between branches is in the conductivity, and is left out of the shares of the heat and of the medians.", "An element's sites are numbered in the order in which the structure lists them.", "The heat capacity and the diffusivity too are the vibrations' alone.", "Wavevectors q are in the reciprocal axes of the conventional cell.", "The remaining notes are on the crystal's structure and ground state.", "In our tests on five chlorides and bromides, the gap in r²SCAN with a U was up to 1.5 eV too narrow. We have tested no fluoride, whose gap may be several eV too narrow.", "r²SCAN+U can choose the wrong magnetic order, or give one to a crystal that really has none."], "caution": "Some of these results are doubtful; see the notes after them.", "structure": {"cell": {"a": 6.763, "b": 6.813, "c": 6.508}, "sites": [["Cd", "2a", 0, 0, 0], ["Zn", "2d", 0, 0, 0.5], ["Co", "4l", 0, 0.5, 0.258], ["F", "4i", 0, 0.3202, 0], ["F", "4j", 0, 0.3029, 0.5], ["F", "8o", 0.2022, 0, 0.2697]], "relaxed_in": "r²SCAN+U (U = 2.3 eV on Co)", "starting_structure": "a calculated one from the Alexandria database"}, "values": {"conductivity_W_per_m_K": 4.1, "conductivity_by_axis_W_per_m_K": {"a": 3.5, "b": 3.7, "c": 5.2}, "isotopically_pure_conductivity_W_per_m_K": 4.1, "conductivity_in_100_nm_grains_W_per_m_K": 3.5, "conductivity_by_axis_within_one_100_nm_grain_W_per_m_K": {"a": 2.9, "b": 3.2, "c": 4.3}, "frequency_below_which_heat_is_carried_in_100_nm_grains_cm-1": {"50%": 82, "90%": 221}, "percent_of_heat_by_the_lowest_three_branches_in_100_nm_grains": 47, "lattice_thermal_diffusivity_mm2_per_s": 1.4, "isochoric_heat_capacity_MJ_per_m3_K": 2.88, "heat_carriers": {"median_free_path_nm": 9.7, "median_speed_km_per_s": 2.5, "median_lifetime_ps": 3.3, "percent_of_heat_capacity_that_carries_half_the_heat": 2.0}, "frequency_below_which_heat_is_carried_cm-1": {"50%": 66, "90%": 202}, "percent_of_heat_by_frequency_cm-1": {"0 to 50": 34, "50 to 100": 33, "100 to 150": 15, "150 to 200": 8, "200 to 250": 5, "250 to 300": 2, "over 300": 4}, "percent_of_heat_by_branch": {"1": 24, "2": 24, "3": 4, "4": 10, "5": 5, "6": 6, "7 to 36": 27}, "modes_that_carry_the_most_heat": [{"branch": 4, "at": "q = (0, 0, 1/7)", "equivalent_wavevectors": 2, "frequency_cm-1": 45, "speed_km_per_s": 6.1, "lifetime_ps": 22, "percent_of_heat": 3.6}, {"branch": 2, "at": "q = (1/7, 0, 0)", "equivalent_wavevectors": 2, "frequency_cm-1": 19, "speed_km_per_s": 2.8, "lifetime_ps": 66, "percent_of_heat": 2.0}, {"branch": 1, "at": "q = (1/7, 1/7, 1/7)", "equivalent_wavevectors": 8, "frequency_cm-1": 31, "speed_km_per_s": 2.5, "lifetime_ps": 26, "percent_of_heat": 2.0}, {"branch": 2, "at": "q = (1/7, 0, 1/7)", "equivalent_wavevectors": 4, "frequency_cm-1": 31, "speed_km_per_s": 3.0, "lifetime_ps": 28, "percent_of_heat": 1.8}, {"branch": 2, "at": "q = (0, 0, 1/7)", "equivalent_wavevectors": 2, "frequency_cm-1": 20, "speed_km_per_s": 2.7, "lifetime_ps": 55, "percent_of_heat": 1.7}, {"branch": 1, "at": "q = (1/7, 1/7, 0)", "equivalent_wavevectors": 4, "frequency_cm-1": 25, "speed_km_per_s": 2.5, "lifetime_ps": 34, "percent_of_heat": 1.5}, {"branch": 4, "at": "q = (1/7, 0, 1/7)", "equivalent_wavevectors": 4, "frequency_cm-1": 60, "speed_km_per_s": 5.3, "lifetime_ps": 7.3, "percent_of_heat": 1.5}, {"branch": 1, "at": "q = (0, 1/7, 1/7)", "equivalent_wavevectors": 4, "frequency_cm-1": 22, "speed_km_per_s": 2.5, "lifetime_ps": 32, "percent_of_heat": 1.4}], "heat_capacity_weighted_anharmonic_linewidth_percent_of_frequency": 4.7, "cubic_forces_at_classical_thermal_displacements_percent_of_harmonic": 22, "four_phonon_percent_of_heat_carrying_phonons_scattering": 19, "tunnelling_percent_of_conductivity": 13}, "ground_state": {"method": "r²SCAN+U", "program": "dft", "energy_above_hull_meV_per_atom": 23, "magnetic_order": "antiferromagnetic"}, "notes_on_the_results": {"notes": ["The forces are those of the antiferromagnetic state that was calculated, at 0 K. Its spins or orbitals then have less symmetry than the crystal, so the fit averages the force constants over their domains, and misses the harmonic forces by 1.1%. Heat that the spins carry is left out, and so is their scattering of phonons. That scattering would lower the lattice's part, above all where the spins are disordered. In our test at 300 K, MnF₂, MnO and MnTe, and NiO and Fe₂O₃ with a U, came out at 0.7 to 1.4 times their measured conductivities, but Cr₂O₃ at 3.4 times.", "The conductivity would be 28% higher without four-phonon scattering, and unchanged in the relaxation-time approximation.", "Our own correction for the longest sound waves, which phono3py's mesh samples poorly, gives 9% of the conductivity.", "The grains' walls are taken to scatter every phonon. The conductivity in grains includes 0.55 W/(m K) of tunnelling, which was calculated again with the walls' scattering added to the modes' widths. The values by axis within one grain include tunnelling.", "Tunnelling isn't calculated again for the mean values without four-phonon scattering and with one isotope of each element, but is held at 0.55 W/(m K).", "By the fitted force constants, the lowest optical mode at Γ is 37 cm⁻¹, with 100% of its kinetic energy on F (48% on F3 and 34% on F1); and the lowest mode of the waves that double the cell, at the zone-boundary point q = (1, 0, 0), is 41 cm⁻¹, moving the atoms mostly along a, with 71% of its kinetic energy on Cd and 22% on F (11% on F3). Under 40 cm⁻¹ the fit can be off by tens of cm⁻¹, and can hide a weak instability. A mode can be low because its atoms are heavy, so these shares needn't show which atom is held most loosely.", "At 300 K its phonons are strongly damped. Heat then also shifts their frequencies, which is left out, and can change the value by a third or more.", "A separate calculation of its harmonic spectrum, by frozen waves, found no imaginary mode at its own wavevectors."]}, "run_times": {"this_property": ["Drawing of randomly displaced supercells: 3 s on 4 vCPUs (AMD EPYC).", "r²SCAN+U single point, 62 runs (spin-polarised): from 51 s (72 atoms, 4 k-points) to 9.3 min (120 atoms, 4 k-points) on 16 vCPUs (Intel Xeon), summing to 2.7 h.", "PBEsol+U single point, 4 runs (24 atoms, spin-polarised): from 12 s (16 k-points, light settings) to 27 s (32 k-points) on 4 vCPUs (Intel Xeon), summing to 72 s.", "PBEsol+U single point (24 atoms, 120 k-points, spin-polarised): 15 s on 16 vCPUs (Intel Xeon).", "PBEsol+U search for the lowest filling of the orbitals, 2 runs (24 atoms, 12 k-points, spin-polarised, light settings): 10 s to 2.5 min each on 4 vCPUs (Intel Xeon).", "PBEsol+U relaxation (24 atoms, 32 k-points, spin-polarised, 5 steps): 13 s on 16 vCPUs (Intel Xeon).", "PBEsol+U single point with band energies, 2 runs (24 atoms, 120 k-points, spin-polarised): 17 s (bands at 20 k-points) and 46 s (bands at 94 k-points) on 16 vCPUs (Intel Xeon).", "PBEsol+U DFPT permittivity and Born charges with their ground state (24 atoms, 54 k-points, further k-points of its own for the field's response, spin-polarised): 4.5 min on 16 vCPUs (Intel Xeon).", "phono3py and FourPhonon, phonon Boltzmann transport with three-phonon scattering and randomly sampled four-phonon processes, after a fit of force constants to given forces (12 atoms, 686 three-phonon q-points): 4.1 min on 16 vCPUs (AMD EPYC).", "Together these used 47 vCPU-hours."]}}